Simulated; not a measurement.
{"material": "amorphous Y₀.₉Ti₀.₁O₀.₉₄N₀.₄ on monolayer WSe₂", "family": "amorphous insulators on monolayer channels", "design": {"channel": "WSe2", "host": "Y", "guest": "Ti", "share": 0.1, "nitrogen": 0.3}, "what": "one periodic stack of amorphous Y₀.₉Ti₀.₁O₀.₉₄N₀.₄ and monolayer WSe₂, with two interfaces", "formula": "Ti5W12Y45H8N21O50Se24", "method": "A stack is periodic, with one perfect trigonal prismatic sheet of 12 formula units between the two faces of a film of the insulator. The film was melted and quenched alone by the learned potential PET-MAD, with every mass set to 25 u, and four hydrogens on each face, which extra anions balance (two H₂O in an oxide). Restraints kept it within 21 Å, the anions apart, and each hydrogen on an anion near its face. That potential, with D3's dispersion, laid the sheet on the film and set the stack's height. Then r²SCAN+rVV10 relaxed its atoms for up to about eight steps at Γ, and r²SCAN at one other k-point lined up the sheet and the film's middle by the potentials at their atoms. The insulator's edges are medians over 6 cells of the glass alone, which PET-MAD quenched and r²SCAN relaxed. They are from PBE0 with 1/ε∞ of exact exchange, in one snapshot of PET-MAD's zero-point and 300 K vibrations. The sheet is cut from the 2H crystal, as r²SCAN+rVV10 relaxes that. Its edges are the free sheet's in HSE06, each moved as spin–orbit coupling moves r²SCAN's. The code is our DFT code, but for the crystal, the spin–orbit shifts and the glass's ε∞, which are VASP's.", "check_against_measurements": {"summary": "This method failed its check, against 20 barriers for holes by photoemission on MoS₂ and WS₂ of one or more layers. A change of insulator was 1.31 eV off (root mean square), where 0.5 was allowed and predicting no change gives 1.28. The values were 1.0 eV off, and the worst, one each of TiO₂ and ZnO, 2.5 eV. Three changes of channel on silica were 0.95 eV off, against 0.57. Six conduction edges by internal photoemission were from 0.4 eV too low to 1.4 eV too high. These figures are from before hydrogen was tethered to the anions in the melt. The channel's gap, which the barrier for electrons subtracts, is unchecked, as are the density, the permittivity and the bonds.", "properties": {}}, "caveats": ["The barriers rest on the dipoles of the film's faces, which the potential and the assumed amount of hydrogen set, and the standard errors leave that out. The potential feels no long-range field, and nothing keeps a film unpolarised. So a stack's barriers are for the film's middle, between faces whose own can differ by 2 eV. An insulator that is grown on a sheet may meet it quite differently, and its screening of the sheet's gap isn't included.", "A stack has a gap if r²SCAN gives it over 0.3 eV at its one k-point. The others are averaged in, and the mean is unsound if they are the majority.", "By our own rule, a cell is partly crystallised if its cations' strongest Bragg peak is over half a perfect crystal's. Glassy ones have 0.15 to 0.4 of it, and some lie between.", "The hybrid's gaps of these glasses can miss those of real films by about 2 eV either way. Silica's is 9.9 eV against a measured 8.9 (Afanas'ev and Stesmans, 2000).", "The quick quench leaves defects in some films, such as molecules of water, or silicon with under four anions."], "this_stack": {"electron_barrier_ev": 2.331, "hole_barrier_ev": -0.062, "r2scan_gap_at_one_k_point_ev": 0.728}, "mean_of_all_stacks": {"electron_barrier_ev": 2.295, "hole_barrier_ev": -0.026, "percent_with_a_gap": 100.0}, "partly_crystallised": false, "strongest_bragg_peak_of_the_cations": 0.236, "closest_pair_across_without_hydrogen": {"atoms": "Se–O", "angstrom": 2.82}, "hydrogens_on_no_anion": 0, "oxygens_with_two_or_more_hydrogens": 0, "quench_ps": 14.4, "structure_from_learned_potential": {"lattice_angstrom": [[11.424, 0.0, 0.0], [-5.712, 9.894, 0.0], [0.0, 0.0, 24.593]], "sites_fractional": [["W", 0.1418, 0.6558, 0.067], ["Se", 0.8081, 0.3259, 0.9972], ["Se", 0.8095, 0.3234, 0.1331], ["W", 0.3086, 0.9893, 0.0666], ["Se", 0.9747, 0.6589, 0.0019], ["Se", 0.9742, 0.6575, 0.1342], ["W", 0.1428, 0.1573, 0.065], ["Se", 0.8096, 0.8223, 0.9972], ["Se", 0.8059, 0.8246, 0.1329], ["W", 0.3111, 0.4903, 0.0644], ["Se", 0.9752, 0.1559, 0.9968], ["Se", 0.972, 0.1539, 0.1303], ["W", 0.4763, 0.8229, 0.0656], ["Se", 0.1433, 0.4919, 0.9974], ["Se", 0.1422, 0.4854, 0.1314], ["W", 0.4766, 0.3248, 0.0653], ["Se", 0.1417, 0.9884, 0.9991], ["Se", 0.1424, 0.9927, 0.1342], ["W", 0.6417, 0.6565, 0.0651], ["Se", 0.3097, 0.3231, 0.9965], ["Se", 0.3094, 0.3238, 0.1327], ["W", 0.8061, 0.9887, 0.0637], ["Se", 0.4768, 0.6578, 0.9969], ["Se", 0.4756, 0.6561, 0.1328], ["W", 0.6425, 0.1573, 0.0651], ["Se", 0.3073, 0.8201, 1.0], ["Se", 0.3098, 0.8228, 0.1341], ["W", 0.8065, 0.4902, 0.0667], ["Se", 0.4747, 0.1561, 0.9984], ["Se", 0.476, 0.1573, 0.1331], ["W", 0.9746, 0.8257, 0.0673], ["Se", 0.6428, 0.4906, 0.9974], ["Se", 0.6405, 0.4906, 0.134], ["W", 0.9742, 0.3222, 0.0638], ["Se", 0.6397, 0.9902, 0.9966], ["Se", 0.6423, 0.9905, 0.1327], ["O", 0.2226, 0.1563, 0.5578], ["Y", 0.5352, 0.1086, 0.8574], ["Y", 0.8022, 0.1297, 0.358], ["O", 0.8505, 0.2995, 0.4167], ["O", 0.2811, 0.2232, 0.8043], ["Y", 0.9518, 0.3127, 0.5012], ["O", 0.7664, 0.8866, 0.5095], ["O", 0.197, 0.6697, 0.7737], ["N", 0.8937, 0.9793, 0.6346], ["N", 0.6261, 0.6629, 0.8306], ["Y", 0.1516, 0.2622, 0.4019], ["O", 0.626, 0.9669, 0.6157], ["Y", 0.6133, 0.7461, 0.2989], ["O", 0.7036, 0.9132, 0.3623], ["O", 0.048, 0.8901, 0.4276], ["Y", 0.0133, 0.0216, 0.7139], ["Y", 0.4026, 0.3229, 0.5139], ["O", 0.9816, 0.0963, 0.3572], ["O", 0.0157, 0.2114, 0.7596], ["Y", 0.8802, 0.7723, 0.6167], ["Y", 0.7884, 0.6944, 0.772], ["Y", 0.5901, 0.5123, 0.6552], ["O", 0.2496, 0.7042, 0.3819], ["N", 0.8636, 0.5511, 0.7859], ["Y", 0.4869, 0.8963, 0.3788], ["Y", 0.5872, 0.0841, 0.2598], ["O", 0.4355, 0.4511, 0.5864], ["Y", 0.8576, 0.9159, 0.4244], ["N", 0.2302, 0.7486, 0.6051], ["Y", 0.199, 0.0095, 0.8304], ["Y", 0.4888, 0.7296, 0.7884], ["Y", 0.4106, 0.7207, 0.6354], ["O", 0.757, 0.6956, 0.4079], ["Y", 0.6316, 0.9712, 0.5243], ["O", 0.4801, 0.8614, 0.288], ["N", 0.1297, 0.4209, 0.321], ["Y", 0.0076, 0.0507, 0.2734], ["Y", 0.0457, 0.7035, 0.7309], ["N", 0.5368, 0.2485, 0.2695], ["Y", 0.9881, 0.3585, 0.2507], ["N", 0.7712, 0.6227, 0.5497], ["O", 0.0895, 0.2497, 0.2326], ["Y", 0.1343, 0.4624, 0.739], ["Y", 0.8759, 0.6854, 0.3382], ["O", 0.7294, 0.2038, 0.5305], ["Y", 0.2331, 0.3263, 0.6223], ["N", 0.6618, 0.1491, 0.721], ["Y", 0.6078, 0.6684, 0.5359], ["Y", 0.9625, 0.6904, 0.4948], ["O", 0.2153, 0.1616, 0.6762], ["O", 0.593, 0.107, 0.3474], ["O", 0.3284, 0.9782, 0.3996], ["N", 0.552, 0.4322, 0.7411], ["O", 0.1037, 0.8058, 0.3241], ["O", 0.8091, 0.63, 0.686], ["N", 0.6403, 0.3476, 0.6363], ["O", 0.4688, 0.669, 0.3772], ["Ti", 0.7161, 0.9022, 0.6606], ["Ti", 0.1573, 0.8108, 0.3908], ["O", 0.0141, 0.6134, 0.893], ["O", 0.5867, 0.3402, 0.4916], ["Y", 0.0206, 0.4829, 0.3809], ["Ti", 0.6595, 0.3922, 0.3071], ["O", 0.0204, 0.8725, 0.7793], ["Y", 0.3948, 0.2071, 0.7269], ["N", 0.227, 0.1263, 0.2844], ["Y", 0.7575, 0.3985, 0.7161], ["O", 0.4526, 0.5159, 0.4731], ["O", 0.5603, 0.9393, 0.8117], ["Y", 0.0804, 0.523, 0.6089], ["Y", 0.74, 0.4145, 0.5555], ["Y", 0.1344, 0.285, 0.8359], ["O", 0.5982, 0.3284, 0.8629], ["O", 0.3504, 0.3535, 0.3546], ["N", 0.3917, 0.0081, 0.5457], ["N", 0.4009, 0.0353, 0.676], ["O", 0.6237, 0.0221, 0.4417], ["O", 0.031, 0.4104, 0.8394], ["O", 0.1379, 0.4284, 0.445], ["O", 0.0619, 0.8627, 0.6716], ["N", 0.6352, 0.7298, 0.6305], ["O", 0.076, 0.087, 0.8779], ["O", 0.0445, 0.8895, 0.5482], ["Y", 0.5471, 0.5165, 0.3945], ["Y", 0.2897, 0.3614, 0.271], ["O", 0.8038, 0.1582, 0.2703], ["O", 0.1913, 0.7873, 0.4803], ["O", 0.5924, 0.3435, 0.3782], ["N", 0.4376, 0.7549, 0.5246], ["Y", 0.2864, 0.6475, 0.2954], ["O", 0.7794, 0.9081, 0.7374], ["Ti", 0.3108, 0.8191, 0.538], ["N", 0.3962, 0.0569, 0.7866], ["Y", 0.3333, 0.6139, 0.4499], ["O", 0.4163, 0.5824, 0.2618], ["O", 0.9847, 0.6414, 0.408], ["N", 0.3106, 0.5092, 0.8209], ["O", 0.1144, 0.5924, 0.2394], ["Y", 0.3799, 0.1679, 0.3496], ["O", 0.7553, 0.2026, 0.8463], ["O", 0.9825, 0.1321, 0.4686], ["O", 0.2907, 0.1979, 0.4409], ["Y", 0.4878, 0.4284, 0.826], ["N", 0.8407, 0.8262, 0.2767], ["N", 0.8595, 0.4676, 0.3061], ["Y", 0.7762, 0.0939, 0.7799], ["O", 0.312, 0.9563, 0.8896], ["Ti", 0.4828, 0.9967, 0.7351], ["O", 0.0557, 0.2934, 0.5754], ["Y", 0.2325, 0.9813, 0.6181], ["Y", 0.6373, 0.2188, 0.4404], ["O", 0.6477, 0.5523, 0.3098], ["N", 0.2476, 0.5087, 0.662], ["Y", 0.1883, 0.6043, 0.8567], ["O", 0.4873, 0.8265, 0.7113], ["N", 0.9604, 0.5018, 0.5327], ["Y", 0.5784, 0.1307, 0.624], ["Y", 0.9936, 0.0637, 0.5517], ["Y", 0.2236, 0.0064, 0.484], ["Y", 0.8315, 0.4212, 0.8571], ["O", 0.9851, 0.4958, 0.69], ["H", 0.8386, 0.7727, 0.2425], ["H", 0.2595, 0.0878, 0.254], ["H", 0.1044, 0.6501, 0.2137], ["H", 0.9112, 0.5241, 0.2727], ["H", 0.0014, 0.6885, 0.9012], ["H", 0.0085, 0.0391, 0.9051], ["H", 0.6544, 0.7072, 0.8681], ["H", 0.2883, 0.9371, 0.9274]]}, "structure_after_r2scan": {"lattice_angstrom": [[11.424, 0.0, 0.0], [-5.712, 9.894, 0.0], [0.0, 0.0, 24.593]], "sites_fractional": [["W", 0.0855, 0.6199, 0.0686], ["Se", 0.7543, 0.2895, 0.0002], ["Se", 0.7554, 0.2866, 0.1365], ["W", 0.2555, 0.9552, 0.068], ["Se", 0.9179, 0.6213, 0.0026], ["Se", 0.9206, 0.621, 0.1379], ["W", 0.0885, 0.1213, 0.0677], ["Se", 0.7547, 0.7865, 0.0], ["Se", 0.7509, 0.7873, 0.1361], ["W", 0.256, 0.4542, 0.0671], ["Se", 0.9214, 0.1196, 0.9989], ["Se", 0.9203, 0.1181, 0.135], ["W", 0.4204, 0.7869, 0.0676], ["Se", 0.0875, 0.4545, 0.9997], ["Se", 0.0874, 0.4515, 0.1337], ["W", 0.4233, 0.2887, 0.0677], ["Se", 0.0863, 0.9518, 0.0008], ["Se", 0.0891, 0.9561, 0.1367], ["W", 0.5865, 0.6202, 0.0678], ["Se", 0.2558, 0.2877, 0.9993], ["Se", 0.2569, 0.2881, 0.1351], ["W", 0.7539, 0.9538, 0.0669], ["Se", 0.4215, 0.6215, 0.999], ["Se", 0.4201, 0.6208, 0.1355], ["W", 0.5877, 0.1215, 0.068], ["Se", 0.2517, 0.7843, 0.001], ["Se", 0.2546, 0.7881, 0.1358], ["W", 0.7529, 0.4543, 0.0696], ["Se", 0.4227, 0.1227, 0.0001], ["Se", 0.4213, 0.1215, 0.1365], ["W", 0.9196, 0.7877, 0.0698], ["Se", 0.5893, 0.4551, 0.9998], ["Se", 0.5861, 0.4547, 0.1372], ["W", 0.9203, 0.2847, 0.067], ["Se", 0.5866, 0.9546, 0.9995], ["Se", 0.5877, 0.9539, 0.1355], ["O", 0.2397, 0.1677, 0.5564], ["Y", 0.5525, 0.1162, 0.8554], ["Y", 0.8124, 0.1365, 0.3645], ["O", 0.8609, 0.3146, 0.4172], ["O", 0.302, 0.2376, 0.8024], ["Y", 0.9652, 0.3232, 0.5009], ["O", 0.7811, 0.8955, 0.508], ["O", 0.2109, 0.6797, 0.7701], ["N", 0.9112, 0.9931, 0.6328], ["N", 0.6477, 0.676, 0.8299], ["Y", 0.1643, 0.2687, 0.4003], ["O", 0.6402, 0.9759, 0.6147], ["Y", 0.629, 0.75, 0.3015], ["O", 0.7124, 0.9185, 0.3624], ["O", 0.0624, 0.8982, 0.425], ["Y", 0.0322, 0.0352, 0.712], ["Y", 0.4175, 0.3338, 0.5131], ["O", 0.9875, 0.1012, 0.3595], ["O", 0.0341, 0.2233, 0.7568], ["Y", 0.8967, 0.7851, 0.6154], ["Y", 0.8111, 0.7126, 0.7722], ["Y", 0.6082, 0.5249, 0.6547], ["O", 0.2604, 0.7091, 0.3826], ["N", 0.8857, 0.5673, 0.7864], ["Y", 0.5007, 0.903, 0.38], ["Y", 0.6071, 0.0871, 0.2622], ["O", 0.4536, 0.4633, 0.5855], ["Y", 0.872, 0.9224, 0.4239], ["N", 0.2479, 0.7619, 0.6036], ["Y", 0.2197, 0.0243, 0.8292], ["Y", 0.5093, 0.7428, 0.7889], ["Y", 0.4257, 0.7337, 0.6357], ["O", 0.7635, 0.7058, 0.3998], ["Y", 0.6496, 0.9824, 0.5235], ["O", 0.4935, 0.8669, 0.2887], ["N", 0.1423, 0.4206, 0.3218], ["Y", 0.9983, 0.0682, 0.2738], ["Y", 0.0623, 0.7177, 0.7277], ["N", 0.5517, 0.2518, 0.266], ["Y", 0.9995, 0.3726, 0.2541], ["N", 0.7898, 0.6373, 0.5478], ["O", 0.0951, 0.2645, 0.2258], ["Y", 0.1392, 0.4701, 0.7362], ["Y", 0.8894, 0.6929, 0.3354], ["O", 0.7417, 0.2147, 0.5303], ["Y", 0.2507, 0.3391, 0.6217], ["N", 0.681, 0.1611, 0.7197], ["Y", 0.6222, 0.6777, 0.5354], ["Y", 0.9823, 0.701, 0.4951], ["O", 0.2349, 0.1746, 0.6749], ["O", 0.6077, 0.1144, 0.3473], ["O", 0.3406, 0.9856, 0.3959], ["N", 0.5709, 0.444, 0.7402], ["O", 0.1165, 0.802, 0.3209], ["O", 0.828, 0.6449, 0.6862], ["N", 0.6607, 0.3625, 0.6347], ["O", 0.4753, 0.6721, 0.375], ["Ti", 0.7342, 0.915, 0.6592], ["Ti", 0.1692, 0.8186, 0.3889], ["O", 0.0289, 0.6093, 0.9009], ["O", 0.6047, 0.3599, 0.4888], ["Y", 0.0361, 0.4939, 0.3822], ["Ti", 0.6714, 0.3946, 0.3055], ["O", 0.0411, 0.8887, 0.7789], ["Y", 0.4131, 0.2194, 0.7257], ["N", 0.222, 0.1341, 0.286], ["Y", 0.7742, 0.4147, 0.7154], ["O", 0.466, 0.5254, 0.4717], ["O", 0.5813, 0.9517, 0.812], ["Y", 0.099, 0.5364, 0.6071], ["Y", 0.7564, 0.4288, 0.5537], ["Y", 0.1578, 0.3016, 0.8327], ["O", 0.6147, 0.3368, 0.8635], ["O", 0.3649, 0.3613, 0.3522], ["N", 0.4101, 0.0213, 0.5423], ["N", 0.4208, 0.0489, 0.6746], ["O", 0.6455, 0.0355, 0.4403], ["O", 0.048, 0.4217, 0.8325], ["O", 0.1504, 0.435, 0.4437], ["O", 0.0797, 0.8778, 0.6698], ["N", 0.6532, 0.742, 0.6297], ["O", 0.1061, 0.1104, 0.8798], ["O", 0.0624, 0.9021, 0.5466], ["Y", 0.5581, 0.5175, 0.3938], ["Y", 0.2949, 0.3647, 0.2699], ["O", 0.8259, 0.1609, 0.2742], ["O", 0.2088, 0.7985, 0.4782], ["O", 0.6004, 0.3448, 0.3757], ["N", 0.4553, 0.7677, 0.5225], ["Y", 0.307, 0.6525, 0.2985], ["O", 0.7983, 0.9214, 0.7358], ["Ti", 0.3286, 0.8319, 0.5362], ["N", 0.4128, 0.0669, 0.7854], ["Y", 0.3455, 0.6203, 0.4498], ["O", 0.4318, 0.5853, 0.2612], ["O", 0.9936, 0.6496, 0.4068], ["N", 0.3315, 0.526, 0.8248], ["O", 0.1386, 0.607, 0.2396], ["Y", 0.3873, 0.1739, 0.3467], ["O", 0.7736, 0.2134, 0.8458], ["O", 0.9937, 0.1427, 0.4676], ["O", 0.3084, 0.2082, 0.439], ["Y", 0.5105, 0.442, 0.825], ["N", 0.8552, 0.8393, 0.2744], ["N", 0.8737, 0.473, 0.3038], ["Y", 0.7946, 0.1056, 0.7784], ["O", 0.3263, 0.9573, 0.8882], ["Ti", 0.5002, 0.0084, 0.733], ["O", 0.0749, 0.3059, 0.5733], ["Y", 0.2512, 0.9943, 0.6166], ["Y", 0.6458, 0.2275, 0.4411], ["O", 0.6625, 0.5548, 0.3073], ["N", 0.2617, 0.5202, 0.6608], ["Y", 0.2024, 0.617, 0.8518], ["O", 0.5012, 0.8369, 0.7119], ["N", 0.9776, 0.5133, 0.5317], ["Y", 0.6019, 0.1462, 0.6233], ["Y", 0.012, 0.0767, 0.5501], ["Y", 0.2399, 0.0166, 0.4822], ["Y", 0.8494, 0.4307, 0.8552], ["O", 0.999, 0.5096, 0.6871], ["H", 0.8582, 0.7894, 0.24], ["H", 0.2214, 0.0571, 0.2641], ["H", 0.122, 0.6818, 0.2428], ["H", 0.9174, 0.5302, 0.2695], ["H", 0.0157, 0.686, 0.8979], ["H", 0.0327, 0.0593, 0.9045], ["H", 0.6691, 0.7208, 0.8674], ["H", 0.2975, 0.9325, 0.9252]]}, "definitions": "The barrier for holes is the channel's valence edge less the insulator's, and that for electrons is the insulator's conduction edge less the channel's. By our own rule, the glass's valence edge passes over one filled level for every 20 anions, which in oxides usually puts it 0.2 to 0.7 eV under the highest, and with nitrogen can put it further. Its conduction edge passes over up to as many empty levels that are spread over fewer than ten atoms.", "run_times": ["r²SCAN and HSE06 on the channel in our DFT code, 2 runs (3 to 12 atoms): 24 to 45 s each on 16 vCPUs (AMD EPYC, Intel Xeon).", "melt, quench and vibrations of the glass with PET-MAD, 6 runs (101 atoms): 1,977 to 2,449 s each on 4 vCPUs (AMD EPYC).", "r²SCAN relaxation of the glass in our DFT code, 6 runs (101 atoms): 224 to 475 s each on 16 vCPUs (AMD EPYC, Intel Xeon).", "levels of the glass in our DFT code, once with HSE06 and twice with dielectric-dependent PBE0, 6 runs (101 atoms): 258 to 420 s each on 16 vCPUs (AMD EPYC).", "melt and quench of the film with PET-MAD, 16 runs (129 atoms): 1,129 to 3,115 s each on 4 vCPUs (AMD EPYC, Intel Xeon).", "relaxation of the sheet on the film with PET-MAD and D3, 16 runs (165 atoms): 224 to 1,116 s each on 4 vCPUs (AMD EPYC, Intel Xeon).", "r²SCAN+rVV10 relaxation of the stack in our DFT code, 16 runs (165 atoms): 97 to 572 s each on 16 vCPUs (AMD EPYC, Intel Xeon)."]}